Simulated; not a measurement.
{"material": "amorphous Y₀.₆Ga₀.₄O₁.₅ on monolayer MoTe₂", "family": "amorphous insulators on monolayer channels", "design": {"channel": "MoTe2", "host": "Y", "guest": "Ga", "share": 0.4, "nitrogen": 0}, "what": "one periodic stack of amorphous Y₀.₆Ga₀.₄O₁.₅ and monolayer MoTe₂, with two interfaces", "formula": "Ga23Mo12Y35H8O91Te24", "method": "A stack is periodic, with one perfect trigonal prismatic sheet of 12 formula units between the two faces of a film of the insulator. The film was melted and quenched alone by the learned potential PET-MAD, with every mass set to 25 u, and four hydrogens on each face, which extra anions balance (two H₂O in an oxide). Restraints kept it within 21 Å, the anions apart, and each hydrogen on an anion near its face. That potential, with D3's dispersion, laid the sheet on the film and set the stack's height. Then r²SCAN+rVV10 relaxed its atoms for up to about eight steps at Γ, and r²SCAN at one other k-point lined up the sheet and the film's middle by the potentials at their atoms. The insulator's edges are medians over 6 cells of the glass alone, which PET-MAD quenched and r²SCAN relaxed. They are from PBE0 with 1/ε∞ of exact exchange, in one snapshot of PET-MAD's zero-point and 300 K vibrations. The sheet is cut from the 2H crystal, as r²SCAN+rVV10 relaxes that. Its edges are the free sheet's in HSE06, each moved as spin–orbit coupling moves r²SCAN's. The code is our DFT code, but for the crystal, the spin–orbit shifts and the glass's ε∞, which are VASP's.", "check_against_measurements": {"summary": "This method failed its check, against 20 barriers for holes by photoemission on MoS₂ and WS₂ of one or more layers. A change of insulator was 1.31 eV off (root mean square), where 0.5 was allowed and predicting no change gives 1.28. The values were 1.0 eV off, and the worst, one each of TiO₂ and ZnO, 2.5 eV. Three changes of channel on silica were 0.95 eV off, against 0.57. Six conduction edges by internal photoemission were from 0.4 eV too low to 1.4 eV too high. These figures are from before hydrogen was tethered to the anions in the melt. The channel's gap, which the barrier for electrons subtracts, is unchecked, as are the density, the permittivity and the bonds.", "properties": {}}, "caveats": ["The barriers rest on the dipoles of the film's faces, which the potential and the assumed amount of hydrogen set, and the standard errors leave that out. The potential feels no long-range field, and nothing keeps a film unpolarised. So a stack's barriers are for the film's middle, between faces whose own can differ by 2 eV. An insulator that is grown on a sheet may meet it quite differently, and its screening of the sheet's gap isn't included.", "A stack has a gap if r²SCAN gives it over 0.3 eV at its one k-point. The others are averaged in, and the mean is unsound if they are the majority.", "By our own rule, a cell is partly crystallised if its cations' strongest Bragg peak is over half a perfect crystal's. Glassy ones have 0.15 to 0.4 of it, and some lie between.", "The hybrid's gaps of these glasses can miss those of real films by about 2 eV either way. Silica's is 9.9 eV against a measured 8.9 (Afanas'ev and Stesmans, 2000).", "The quick quench leaves defects in some films, such as molecules of water, or silicon with under four anions."], "this_stack": {"electron_barrier_ev": 1.688, "hole_barrier_ev": 2.422, "r2scan_gap_at_one_k_point_ev": 1.491}, "mean_of_all_stacks": {"electron_barrier_ev": 1.876, "hole_barrier_ev": 2.233, "percent_with_a_gap": 100.0}, "partly_crystallised": false, "strongest_bragg_peak_of_the_cations": 0.348, "closest_pair_across_without_hydrogen": {"atoms": "Te–O", "angstrom": 2.95}, "hydrogens_on_no_anion": 0, "oxygens_with_two_or_more_hydrogens": 0, "quench_ps": 15.3, "structure_from_learned_potential": {"lattice_angstrom": [[12.271, 0.0, 0.0], [-6.135, 10.627, 0.0], [0.0, 0.0, 26.013]], "sites_fractional": [["Mo", 0.1724, 0.696, 0.0655], ["Te", 0.8383, 0.3608, 0.9952], ["Te", 0.8396, 0.3628, 0.132], ["Mo", 0.3384, 0.0291, 0.0652], ["Te", 0.007, 0.7018, 0.9986], ["Te", 0.0024, 0.6921, 0.1338], ["Mo", 0.1733, 0.1959, 0.0648], ["Te", 0.8417, 0.8645, 0.9971], ["Te", 0.8369, 0.8616, 0.1352], ["Mo", 0.3387, 0.5298, 0.0634], ["Te", 0.0052, 0.1944, 0.9961], ["Te", 0.0073, 0.1974, 0.1337], ["Mo", 0.5062, 0.8627, 0.065], ["Te", 0.1717, 0.5315, 0.9946], ["Te", 0.1733, 0.529, 0.1334], ["Mo", 0.5063, 0.364, 0.0627], ["Te", 0.1711, 0.0276, 0.9964], ["Te", 0.1742, 0.0314, 0.1355], ["Mo", 0.6735, 0.6959, 0.0644], ["Te", 0.3373, 0.3618, 0.9941], ["Te", 0.3408, 0.3642, 0.1324], ["Mo", 0.839, 0.0295, 0.0659], ["Te", 0.5078, 0.6971, 0.9949], ["Te", 0.5053, 0.6946, 0.1329], ["Mo", 0.6713, 0.1945, 0.0642], ["Te", 0.3392, 0.8626, 0.9964], ["Te", 0.3387, 0.8622, 0.1342], ["Mo", 0.8364, 0.5283, 0.0637], ["Te", 0.5046, 0.1938, 0.9952], ["Te", 0.5061, 0.1989, 0.1323], ["Mo", 0.0064, 0.8654, 0.0677], ["Te", 0.673, 0.531, 0.9937], ["Te", 0.6714, 0.528, 0.133], ["Mo", 0.0073, 0.3636, 0.0641], ["Te", 0.6728, 0.0277, 0.9959], ["Te", 0.6713, 0.0294, 0.1342], ["Y", 0.6581, 0.3617, 0.6794], ["O", 0.5148, 0.9388, 0.3885], ["Y", 0.2618, 0.1571, 0.4743], ["O", 0.9049, 0.4176, 0.3089], ["O", 0.302, 0.9981, 0.3545], ["Ga", 0.7829, 0.7423, 0.7449], ["O", 0.5549, 0.1318, 0.8362], ["O", 0.8801, 0.8489, 0.464], ["O", 0.1304, 0.1124, 0.4065], ["Y", 0.1178, 0.8805, 0.7668], ["O", 0.7295, 0.7295, 0.8956], ["Y", 0.4902, 0.8673, 0.4685], ["O", 0.6893, 0.3566, 0.2473], ["Ga", 0.6651, 0.4947, 0.574], ["O", 0.1035, 0.9943, 0.3039], ["O", 0.273, 0.7918, 0.8598], ["O", 0.5129, 0.526, 0.3824], ["Y", 0.0065, 0.8024, 0.5131], ["Y", 0.4854, 0.5799, 0.6597], ["Y", 0.2864, 0.9625, 0.267], ["Ga", 0.3558, 0.577, 0.8034], ["O", 0.2968, 0.6022, 0.6751], ["Y", 0.8506, 0.051, 0.7962], ["O", 0.9316, 0.7752, 0.7179], ["Y", 0.3071, 0.4839, 0.383], ["Ga", 0.437, 0.1643, 0.8005], ["O", 0.537, 0.1526, 0.6883], ["Y", 0.3813, 0.2882, 0.5906], ["O", 0.1882, 0.0476, 0.7185], ["O", 0.7635, 0.1758, 0.7641], ["Y", 0.7309, 0.0409, 0.3679], ["O", 0.3453, 0.7155, 0.5158], ["Ga", 0.8663, 0.5447, 0.7753], ["O", 0.6218, 0.2569, 0.4494], ["O", 0.5291, 0.5209, 0.584], ["O", 0.6121, 0.1286, 0.3216], ["O", 0.5702, 0.7315, 0.4775], ["O", 0.9167, 0.0659, 0.3593], ["O", 0.9434, 0.6202, 0.4757], ["Ga", 0.7287, 0.8348, 0.4527], ["O", 0.4256, 0.184, 0.5263], ["O", 0.6464, 0.7357, 0.707], ["Ga", 0.5524, 0.2119, 0.275], ["O", 0.3334, 0.4381, 0.7654], ["Y", 0.34, 0.0005, 0.6831], ["O", 0.0975, 0.3446, 0.3708], ["O", 0.5929, 0.3111, 0.7707], ["O", 0.3478, 0.0007, 0.7761], ["O", 0.8097, 0.5328, 0.6081], ["O", 0.5416, 0.9849, 0.5367], ["O", 0.5657, 0.4726, 0.698], ["O", 0.1843, 0.7841, 0.7074], ["Ga", 0.66, 0.8917, 0.7053], ["Y", 0.2648, 0.1694, 0.3401], ["O", 0.6433, 0.9172, 0.8385], ["O", 0.3559, 0.8938, 0.6193], ["O", 0.2692, 0.7555, 0.4071], ["O", 0.9537, 0.5908, 0.891], ["Y", 0.1215, 0.3468, 0.5192], ["O", 0.0456, 0.2205, 0.7666], ["O", 0.9119, 0.7083, 0.3446], ["O", 0.0961, 0.5288, 0.7587], ["Y", 0.8061, 0.1293, 0.5082], ["O", 0.7093, 0.9796, 0.4505], ["Ga", 0.0256, 0.1857, 0.4034], ["O", 0.5602, 0.9466, 0.7367], ["O", 0.2195, 0.4853, 0.8486], ["Ga", 0.2256, 0.6613, 0.7241], ["Y", 0.9751, 0.6763, 0.6557], ["O", 0.2597, 0.4977, 0.463], ["O", 0.0538, 0.9093, 0.8456], ["O", 0.0675, 0.5728, 0.6255], ["Y", 0.5232, 0.4531, 0.7801], ["O", 0.5791, 0.3256, 0.5989], ["Y", 0.583, 0.4164, 0.4247], ["O", 0.3054, 0.3672, 0.6531], ["Ga", 0.4967, 0.4328, 0.3185], ["Y", 0.8781, 0.1058, 0.6314], ["Y", 0.9563, 0.9039, 0.3787], ["Y", 0.8374, 0.4082, 0.4612], ["Y", 0.4973, 0.1229, 0.3933], ["O", 0.7984, 0.253, 0.6631], ["O", 0.386, 0.1732, 0.2757], ["O", 0.0072, 0.8277, 0.6009], ["O", 0.8415, 0.254, 0.4062], ["Ga", 0.3843, 0.7994, 0.3541], ["Ga", 0.5978, 0.2678, 0.5232], ["O", 0.6569, 0.4478, 0.506], ["Y", 0.882, 0.7239, 0.8606], ["Y", 0.4224, 0.5898, 0.5261], ["O", 0.327, 0.365, 0.3198], ["Y", 0.9121, 0.3992, 0.591], ["O", 0.0077, 0.6839, 0.8017], ["O", 0.5217, 0.627, 0.8199], ["O", 0.7539, 0.2808, 0.5334], ["Y", 0.1937, 0.2995, 0.8245], ["O", 0.3631, 0.9903, 0.4583], ["O", 0.5807, 0.3449, 0.3357], ["O", 0.1219, 0.8216, 0.2295], ["O", 0.2849, 0.0842, 0.6177], ["O", 0.6305, 0.5715, 0.2879], ["Ga", 0.2414, 0.8919, 0.4108], ["O", 0.4074, 0.6656, 0.3471], ["Y", 0.1529, 0.6268, 0.4751], ["Ga", 0.2017, 0.4409, 0.6445], ["O", 0.8059, 0.8449, 0.801], ["O", 0.2442, 0.4987, 0.5783], ["Ga", 0.9695, 0.3834, 0.3685], ["Ga", 0.1111, 0.9986, 0.6005], ["Y", 0.6008, 0.7159, 0.327], ["Ga", 0.5477, 0.9785, 0.2765], ["O", 0.155, 0.0043, 0.5291], ["Y", 0.9445, 0.349, 0.7305], ["O", 0.5027, 0.0632, 0.2316], ["Y", 0.3366, 0.9763, 0.5479], ["O", 0.3969, 0.2388, 0.4097], ["O", 0.7651, 0.9846, 0.5649], ["O", 0.7479, 0.5977, 0.7897], ["O", 0.3639, 0.2593, 0.816], ["O", 0.011, 0.4503, 0.5123], ["Ga", 0.6561, 0.7751, 0.8465], ["O", 0.8522, 0.4025, 0.81], ["Ga", 0.6567, 0.1081, 0.6988], ["O", 0.9943, 0.1893, 0.4714], ["O", 0.4963, 0.7353, 0.5996], ["Y", 0.2668, 0.6995, 0.5967], ["O", 0.7772, 0.4977, 0.3974], ["O", 0.6408, 0.9096, 0.2967], ["O", 0.8299, 0.0087, 0.7145], ["Y", 0.1124, 0.5965, 0.84], ["Ga", 0.5942, 0.9066, 0.5851], ["Ga", 0.9481, 0.6473, 0.4041], ["O", 0.0765, 0.8323, 0.4233], ["O", 0.0187, 0.5336, 0.4024], ["Ga", 0.697, 0.2581, 0.8039], ["O", 0.1734, 0.7761, 0.5321], ["Y", 0.4667, 0.9153, 0.8117], ["O", 0.8579, 0.4887, 0.7096], ["O", 0.054, 0.318, 0.6699], ["O", 0.2858, 0.3101, 0.5236], ["O", 0.0532, 0.0949, 0.6293], ["O", 0.3423, 0.7113, 0.7791], ["Y", 0.1532, 0.1976, 0.699], ["O", 0.3783, 0.855, 0.2904], ["O", 0.9494, 0.2458, 0.5705], ["O", 0.7388, 0.8267, 0.3802], ["Y", 0.7756, 0.5139, 0.3127], ["O", 0.0113, 0.1291, 0.8601], ["O", 0.6565, 0.9884, 0.6487], ["H", 0.0428, 0.797, 0.246], ["H", 0.8557, 0.3442, 0.288], ["H", 0.7198, 0.3454, 0.2147], ["H", 0.0562, 0.0005, 0.2756], ["H", 0.0508, 0.9848, 0.8541], ["H", 0.9091, 0.5248, 0.9158], ["H", 0.2568, 0.831, 0.8886], ["H", 0.993, 0.1162, 0.8964]]}, "structure_after_r2scan": {"lattice_angstrom": [[12.271, 0.0, 0.0], [-6.135, 10.627, 0.0], [0.0, 0.0, 26.013]], "sites_fractional": [["Mo", 0.1437, 0.7206, 0.0595], ["Te", 0.8122, 0.3864, 0.993], ["Te", 0.8151, 0.3911, 0.1254], ["Mo", 0.3143, 0.0606, 0.0611], ["Te", 0.98, 0.7302, 0.9912], ["Te", 0.9772, 0.7209, 0.1287], ["Mo", 0.1468, 0.2221, 0.0609], ["Te", 0.8156, 0.8939, 0.9924], ["Te", 0.8128, 0.8907, 0.1289], ["Mo", 0.3155, 0.561, 0.0594], ["Te", 0.9832, 0.2244, 0.991], ["Te", 0.9827, 0.226, 0.1302], ["Mo", 0.4871, 0.8909, 0.0596], ["Te", 0.15, 0.559, 0.9896], ["Te", 0.1496, 0.5593, 0.1296], ["Mo", 0.4846, 0.3901, 0.0603], ["Te", 0.1482, 0.0582, 0.9914], ["Te", 0.1486, 0.0586, 0.1315], ["Mo", 0.646, 0.7202, 0.0593], ["Te", 0.315, 0.3899, 0.9919], ["Te", 0.3165, 0.3925, 0.1284], ["Mo", 0.8149, 0.0619, 0.0607], ["Te", 0.4832, 0.724, 0.9893], ["Te", 0.4828, 0.7236, 0.1293], ["Mo", 0.6419, 0.2163, 0.0602], ["Te", 0.3157, 0.8923, 0.993], ["Te", 0.3154, 0.8884, 0.1272], ["Mo", 0.8111, 0.5599, 0.0581], ["Te", 0.4799, 0.2224, 0.9905], ["Te", 0.4815, 0.2239, 0.1305], ["Mo", 0.9839, 0.8941, 0.0616], ["Te", 0.6441, 0.5549, 0.9887], ["Te", 0.6487, 0.5572, 0.1296], ["Mo", 0.9879, 0.3926, 0.0596], ["Te", 0.6491, 0.0567, 0.9896], ["Te", 0.6482, 0.056, 0.1305], ["Y", 0.6644, 0.3533, 0.6811], ["O", 0.5177, 0.9373, 0.3906], ["Y", 0.2681, 0.1457, 0.4748], ["O", 0.912, 0.4158, 0.31], ["O", 0.3037, 0.9931, 0.3556], ["Ga", 0.7908, 0.734, 0.7467], ["O", 0.561, 0.1246, 0.8375], ["O", 0.8815, 0.8383, 0.4647], ["O", 0.1337, 0.1045, 0.408], ["Y", 0.1262, 0.8726, 0.7679], ["O", 0.7491, 0.7294, 0.8961], ["Y", 0.4932, 0.8575, 0.4694], ["O", 0.6923, 0.3523, 0.2484], ["Ga", 0.6697, 0.486, 0.5764], ["O", 0.1067, 0.9872, 0.3048], ["O", 0.283, 0.7874, 0.8608], ["O", 0.517, 0.5206, 0.3847], ["Y", 0.0096, 0.7944, 0.5149], ["Y", 0.49, 0.571, 0.6618], ["Y", 0.2895, 0.9597, 0.2683], ["Ga", 0.3679, 0.5724, 0.805], ["O", 0.303, 0.5941, 0.6762], ["Y", 0.8566, 0.0443, 0.7977], ["O", 0.9392, 0.7662, 0.7195], ["Y", 0.3124, 0.4794, 0.3846], ["Ga", 0.4434, 0.1567, 0.8014], ["O", 0.5432, 0.1441, 0.6896], ["Y", 0.3862, 0.2811, 0.5917], ["O", 0.1929, 0.0395, 0.7197], ["O", 0.7702, 0.1704, 0.7657], ["Y", 0.734, 0.0358, 0.3688], ["O", 0.3486, 0.7065, 0.5172], ["Ga", 0.8745, 0.5375, 0.7764], ["O", 0.6244, 0.2498, 0.4507], ["O", 0.533, 0.5121, 0.5859], ["O", 0.6137, 0.123, 0.3217], ["O", 0.572, 0.7234, 0.478], ["O", 0.9194, 0.0593, 0.3607], ["O", 0.9484, 0.6131, 0.4775], ["Ga", 0.7311, 0.8271, 0.4531], ["O", 0.431, 0.178, 0.5286], ["O", 0.6541, 0.7274, 0.7079], ["Ga", 0.5558, 0.2071, 0.275], ["O", 0.3457, 0.4353, 0.7659], ["Y", 0.3465, 0.9926, 0.6845], ["O", 0.1028, 0.3384, 0.3721], ["O", 0.5996, 0.3036, 0.7717], ["O", 0.3548, 0.9927, 0.7766], ["O", 0.8148, 0.524, 0.6103], ["O", 0.541, 0.974, 0.5375], ["O", 0.5709, 0.4637, 0.6993], ["O", 0.1909, 0.775, 0.7083], ["Ga", 0.6678, 0.8835, 0.707], ["Y", 0.2656, 0.1654, 0.3408], ["O", 0.6532, 0.9117, 0.8411], ["O", 0.3615, 0.8866, 0.6205], ["O", 0.277, 0.7546, 0.4104], ["O", 0.973, 0.5852, 0.8938], ["Y", 0.1266, 0.3381, 0.5202], ["O", 0.0536, 0.2166, 0.7671], ["O", 0.9131, 0.701, 0.3465], ["O", 0.1029, 0.5203, 0.7601], ["Y", 0.811, 0.122, 0.5089], ["O", 0.7121, 0.9722, 0.4513], ["Ga", 0.0294, 0.1787, 0.4044], ["O", 0.5699, 0.9395, 0.7393], ["O", 0.2303, 0.4788, 0.8495], ["Ga", 0.2326, 0.6528, 0.7257], ["Y", 0.9816, 0.6672, 0.6573], ["O", 0.2643, 0.4902, 0.4645], ["O", 0.0627, 0.9022, 0.8462], ["O", 0.0734, 0.5636, 0.6268], ["Y", 0.5322, 0.447, 0.7819], ["O", 0.5843, 0.3178, 0.601], ["Y", 0.5866, 0.4108, 0.4272], ["O", 0.3088, 0.3578, 0.6542], ["Ga", 0.5013, 0.4274, 0.3211], ["Y", 0.8812, 0.0976, 0.6321], ["Y", 0.9585, 0.8964, 0.3798], ["Y", 0.8419, 0.4007, 0.4623], ["Y", 0.4997, 0.1203, 0.3932], ["O", 0.8039, 0.2429, 0.6642], ["O", 0.3901, 0.1692, 0.2783], ["O", 0.0139, 0.8187, 0.6027], ["O", 0.8455, 0.2485, 0.4063], ["Ga", 0.3891, 0.7968, 0.3559], ["Ga", 0.6025, 0.2601, 0.5245], ["O", 0.6625, 0.4409, 0.5081], ["Y", 0.8993, 0.7161, 0.8643], ["Y", 0.4267, 0.5814, 0.5277], ["O", 0.3321, 0.3617, 0.321], ["Y", 0.9173, 0.39, 0.5925], ["O", 0.0163, 0.676, 0.8028], ["O", 0.5332, 0.6218, 0.8224], ["O", 0.7582, 0.2726, 0.5345], ["Y", 0.203, 0.2933, 0.8249], ["O", 0.358, 0.9945, 0.4594], ["O", 0.5854, 0.3396, 0.3383], ["O", 0.1346, 0.8434, 0.22], ["O", 0.2895, 0.0763, 0.6193], ["O", 0.634, 0.5654, 0.2899], ["Ga", 0.2433, 0.8874, 0.412], ["O", 0.4138, 0.6636, 0.3503], ["Y", 0.1565, 0.6195, 0.4765], ["Ga", 0.2061, 0.4331, 0.6458], ["O", 0.8129, 0.8409, 0.8003], ["O", 0.2486, 0.4897, 0.5794], ["Ga", 0.9751, 0.378, 0.369], ["Ga", 0.1156, 0.9904, 0.6023], ["Y", 0.6041, 0.7112, 0.3268], ["Ga", 0.548, 0.9735, 0.2773], ["O", 0.1578, 0.9967, 0.531], ["Y", 0.9516, 0.3406, 0.7317], ["O", 0.5019, 0.0577, 0.2321], ["Y", 0.3401, 0.9693, 0.5494], ["O", 0.3999, 0.2362, 0.4098], ["O", 0.7669, 0.9772, 0.5656], ["O", 0.7562, 0.5906, 0.7915], ["O", 0.3714, 0.2533, 0.8167], ["O", 0.0151, 0.4418, 0.5133], ["Ga", 0.6696, 0.771, 0.8478], ["O", 0.8573, 0.3963, 0.8123], ["Ga", 0.6628, 0.0994, 0.7005], ["O", 0.997, 0.1816, 0.4722], ["O", 0.4992, 0.7268, 0.6005], ["Y", 0.2733, 0.6922, 0.598], ["O", 0.7806, 0.4915, 0.3998], ["O", 0.6409, 0.9044, 0.2982], ["O", 0.8372, 0.0051, 0.7154], ["Y", 0.1263, 0.5917, 0.8413], ["Ga", 0.596, 0.8986, 0.5865], ["Ga", 0.9513, 0.6415, 0.4059], ["O", 0.0778, 0.8241, 0.4244], ["O", 0.023, 0.5275, 0.4036], ["Ga", 0.7034, 0.2516, 0.8057], ["O", 0.1794, 0.7705, 0.5327], ["Y", 0.4764, 0.9097, 0.8144], ["O", 0.8651, 0.48, 0.7108], ["O", 0.0572, 0.3097, 0.6698], ["O", 0.2916, 0.3017, 0.524], ["O", 0.0561, 0.0862, 0.6303], ["O", 0.3497, 0.7042, 0.7806], ["Y", 0.1559, 0.188, 0.6996], ["O", 0.3789, 0.8495, 0.2922], ["O", 0.9538, 0.237, 0.571], ["O", 0.7414, 0.8213, 0.3805], ["Y", 0.7785, 0.5072, 0.3147], ["O", 0.0208, 0.1197, 0.8595], ["O", 0.6601, 0.9778, 0.6503], ["H", 0.0497, 0.807, 0.2324], ["H", 0.8732, 0.349, 0.2851], ["H", 0.719, 0.3462, 0.2141], ["H", 0.06, 0.9894, 0.2753], ["H", 0.0584, 0.9775, 0.854], ["H", 0.9219, 0.5115, 0.9145], ["H", 0.2684, 0.8289, 0.8894], ["H", 0.0029, 0.1009, 0.8956]]}, "definitions": "The barrier for holes is the channel's valence edge less the insulator's, and that for electrons is the insulator's conduction edge less the channel's. By our own rule, the glass's valence edge passes over one filled level for every 20 anions, which in oxides usually puts it 0.2 to 0.7 eV under the highest, and with nitrogen can put it further. Its conduction edge passes over up to as many empty levels that are spread over fewer than ten atoms.", "run_times": ["r²SCAN and HSE06 on the channel in our DFT code, 2 runs (3 to 12 atoms): 17 to 235 s each on 16 vCPUs (AMD EPYC, Intel Xeon).", "melt, quench and vibrations of the glass with PET-MAD, 6 runs (105 atoms): 2,072 to 2,583 s each on 4 vCPUs (AMD EPYC).", "r²SCAN relaxation of the glass in our DFT code, 6 runs (105 atoms): 153 to 570 s each on 16 vCPUs (AMD EPYC, Intel Xeon).", "levels of the glass in our DFT code, once with HSE06 and twice with dielectric-dependent PBE0, 6 runs (105 atoms): 259 to 563 s each on 16 vCPUs (AMD EPYC, Intel Xeon).", "melt and quench of the film with PET-MAD, 16 runs (157 atoms): 2,466 to 3,402 s each on 4 vCPUs (AMD EPYC).", "relaxation of the sheet on the film with PET-MAD and D3, 16 runs (193 atoms): 459 to 888 s each on 4 vCPUs (AMD EPYC, Intel Xeon).", "r²SCAN+rVV10 relaxation of the stack in our DFT code, 15 runs (193 atoms): 101 to 223 s each on 16 vCPUs (AMD EPYC, Intel Xeon).", "r²SCAN+rVV10 relaxation of the stack in our DFT code, with no result as it stopped with an error, 2 runs: 400 to 484 s each on 16 vCPUs (AMD EPYC)."]}